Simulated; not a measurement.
{"formula": "Y4CuTeSe2", "space_group": "P2/m", "property": "orbital make-up of the electronic states", "method": {"name": "r²SCAN+rVV10, with Löwdin's projections of the states", "program": "our DFT code", "known_error": "In our tests on 61 crystals, our DFT code and VASP agreed within 0.05 eV on a centre and 1 point on a share nine times in ten, but another choice of orbitals often changes a share by 10 to 60% of itself, and typically moves a centre by 0.1 eV, or by 0.3 for an early metal's d and 0.7 for a metal's p."}, "notes": ["Our DFT code projects the states on free atoms' orbitals, made orthogonal by Löwdin's method, and our own script averages over energy, so counts and shares are approximate.", "A shell's centre is the mean energy of the middle 80% of its filled states, over all its element's atoms, and its marks are the means around their 10% and 90% points. Its count includes its share of the bonds, so a formally empty shell has one too.", "Energies are from the Fermi level, and states are counted down to −12 eV, or −17 for Y 4d, Te 5s, Te 5p and Se 4p. A shell may have gaps between its marks, so its centre is a mean and needn't be a level. Weight in a distant band can pull a mark far out, and the centre too.", "Densities of states are of both spins, and are converged to about 5%, except beside narrow peaks and in dips. Those at the Fermi level are averaged over about 0.1 eV, so beside a steep edge they take in its tail.", "The rest of the states lies in shells that aren't named, such as most elements' outer s, or in no orbital, as between the atoms. Most metals' empty p shells aren't projected on, so their neighbours' counts and shares take in part of that weight.", "The d shell of Y is wide enough to take in part of the neighbours' states, so its weight in the filled states and at the Fermi level can be too high.", "These states are calculated without spin–orbit coupling, which would split Se 4p and Te 5p."], "structure": {"cell": {"a": 7.211, "b": 4.027, "c": 7.254, "beta": 108.19}, "sites": [["Y", "2m", 0.2293, 0, 0.7429], ["Y", "2n", 0.2303, 0.5, 0.2425], ["Cu", "1a", 0, 0, 0], ["Te", "1e", 0.5, 0.5, 0], ["Se", "1f", 0, 0.5, 0.5], ["Se", "1g", 0.5, 0, 0.5]], "relaxed_in": "r²SCAN+rVV10", "starting_structure": "a calculated one from the Alexandria database"}, "values": {"filled_shells": {"Y 4d": {"electrons_per_atom": 2.2, "centre_eV": -2.73, "lower_mark_eV": null, "upper_mark_eV": -0.2}, "Cu 3d": {"electrons_per_atom": 9.7, "centre_eV": -3.15, "lower_mark_eV": -3.4, "upper_mark_eV": -2.9}, "Te 5s": {"electrons_per_atom": 1.6, "centre_eV": -12.66, "lower_mark_eV": -12.8, "upper_mark_eV": -12.2}, "Te 5p": {"electrons_per_atom": 4.5, "centre_eV": -4.28, "lower_mark_eV": -5.6, "upper_mark_eV": -3.1}, "Se 4p": {"electrons_per_atom": 4.6, "centre_eV": -4.69, "lower_mark_eV": -5.8, "upper_mark_eV": -3.5}}, "states_at_the_fermi_level_per_eV_per_atom": 0.57, "mean_states_per_eV_per_atom_in_ranges_from_the_fermi_level": {"−1.5 to 0 eV": 0.42, "−0.3 to 0 eV": 0.61, "0 to 0.3 eV": 0.47, "0 to 1.5 eV": 0.51}, "shares_at_the_fermi_level_percent": {"Y 4d": 77, "Se 4p": 4, "Te 5p": 2, "Cu 3d": 2, "the rest": 15}, "states_at_the_fermi_level_per_eV_per_atom_of_its_element": {"Y 4d": 0.88, "Cu 3d": 0.075, "Te 5s": 0.004, "Te 5p": 0.093, "Se 4p": 0.099}}, "ground_state": {"method": "r²SCAN+rVV10", "program": "our DFT code", "energy_above_hull_meV_per_atom": 67, "magnetic_order": "none"}, "notes_on_the_results": {"notes": ["Part of Y 4d lies far down, among the s bands, which pull its lower mark down to −8.1 eV, so that isn't given as a value.", "Within 1.5 eV of the Fermi level the density of states, per eV and atom and averaged over about 0.1 eV, is highest (0.75) at −0.70 eV. It stays above half of that from −0.93 to +0.23 eV. Unaveraged, it is under 0.002, as in a gap or a very light band, from about −2.57 to −1.37 eV."]}, "run_times": {"this_property": ["Our DFT code, r²SCAN+rVV10 single point with density of states (8 atoms, 225 k-points, 1,600-point k-mesh for the density of states): 31 s on 16 vCPUs (AMD EPYC)."]}}